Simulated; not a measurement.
{"formula": "BaZrIr", "space_group": "P4/nmm", "property": "relaxed structure and formation energy", "method": {"name": "r²SCAN", "program": "dft", "known_error": "On alloys and other crystals with few anions or none in our tests, it missed measured formation enthalpies by 0.05 eV per atom and volumes by 1.5% on average. Its competing phases and elements may have used any of our builds. Put on one zero, their energies agreed within 0.13 meV per atom in nine of ten, but about one magnetic run in fifty ended in another state."}, "notes": ["A learned potential took the relaxation's first steps, and DFT finished it. No distortion of lower symmetry was looked for, except any that an order of spins or orbitals brings, so the crystal may be unstable against one.", "The values with spin–orbit coupling rest on a further run, with no atom moved. All the others leave it out.", "The hull is built from a list of measured and predicted phases of these elements, in the same method. Most of those were relaxed by a learned potential and then loosely by DFT, which in a few left the potential's cell as it was.", "In our tests the cohesive energies of 22 transition metals missed by 0.4 eV per atom on average, and a compound carries its elements' errors in proportion.", "The states at the Fermi level are averaged over about 0.1 eV.", "Our list of phases has no other structure of this formula, so none was compared."], "values": {"formation_energy_eV_per_atom": -0.559, "energy_above_hull_meV_per_atom": 89, "cohesive_energy_eV_per_atom": 5.51, "band_gap_eV": 0.0, "states_at_fermi_level_per_eV_per_atom": 0.97, "unenhanced_sommerfeld_coefficient_mJ_per_K2_per_mol_of_atoms": 2.28, "density_g_per_cm3": 8.2, "volume_Å3_per_atom": 28.39, "magnetic_order": "none", "formation_energy_with_spin_orbit_eV_per_atom": -0.553, "band_gap_with_spin_orbit_eV": 0.0, "states_at_fermi_level_with_spin_orbit_per_eV_per_atom": 0.96, "dimensions_of_bonding": 3, "is_polar": false, "nearest_neighbours_Å": {"Zr–Ir": 2.69, "Ba–Ir": 3.63}, "neighbours": {"Ba": "5 Ir (4 at 3.63 and 1 at 3.66 Å), 4 Zr at 3.64 Å and 4 Ba at 3.97 Å", "Zr": "4 Ir at 2.69 Å, 4 Zr at 3.31 Å and 4 Ba at 3.64 Å [distorted cuboctahedron]", "Ir": "4 Zr at 2.69 Å and 5 Ba (4 at 3.63 and 1 at 3.66 Å)"}, "lowest_mixture_of_other_formulas": [{"formula": "ZrIr", "space_group": "Cmcm", "share_of_atoms": 0.667, "formation_energy_eV_per_atom": -0.972, "structure_is_from": "the Materials Project"}, {"formula": "Ba", "share_of_atoms": 0.333}], "energy_above_that_mixture_meV_per_atom": 89}, "structure": {"origin_choice": 2, "cell": {"a": 4.685, "c": 7.761}, "sites": [["Ba", "2c", 0.25, 0.25, 0.3593], ["Zr", "2a", 0.75, 0.25, 0], ["Ir", "2c", 0.25, 0.25, 0.8307]], "relaxed_in": "r²SCAN", "before_relaxation": {"source": "a calculated one from the Alexandria database", "space_group": "P4/nmm", "origin_choice": 2, "cell": {"a": 4.702, "c": 7.87}, "sites": [["Ba", "2c", 0.25, 0.25, 0.3568], ["Zr", "2a", 0.75, 0.25, 0], ["Ir", "2c", 0.25, 0.25, 0.8301]]}}, "notes_on_the_results": {"notes": ["The formation energy is relative to bcc Ba, ω-Zr (lower in r²SCAN than its usual form) and fcc Ir.", "No lower state came from starting with parallel or opposed spins."]}, "run_times": {"relaxation_and_ground_state": ["The learned potential PET-MAD, first guess at the structure, which DFT may not use (6 atoms): 17 s on 4 vCPUs (AMD EPYC).", "r²SCAN single point, 10 runs: from 8 s (6 atoms, 192 k-points, light settings) to 38 s (12 atoms, 128 k-points, spin-polarised, light settings) on 4 vCPUs (Intel Xeon), summing to 2.9 min.", "r²SCAN single point, 2 runs (12 atoms, spin-polarised, light settings): 16 s (96 k-points) and 18 s (128 k-points) on 16 vCPUs.", "r²SCAN relaxation, 2 runs (6 atoms): 19 s (216 k-points, 6 steps) and 34 s (192 k-points, 10 steps) on 4 vCPUs (Intel Xeon).", "r²SCAN single point with band energies (6 atoms, 294 k-points, bands at 144 k-points): 16 s on 4 vCPUs (Intel Xeon).", "r²SCAN single point with density of states (6 atoms, 108 k-points, 864-point k-mesh for the density of states): 14 s on 4 vCPUs (Intel Xeon).", "r²SCAN+SOC single point with density of states (6 atoms, 108 k-points, 864-point k-mesh for the density of states): 17 s on 16 vCPUs (Intel Xeon).", "Together these used 32 vCPU-minutes."]}}